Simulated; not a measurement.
{"formula": "Ca2ZrVO6", "space_group": "C2/m", "property": "orbital make-up of the electronic states", "method": {"name": "r²SCAN+U (U = 1 eV on V), with Löwdin's projections of the states", "program": "our DFT code", "known_error": "In our tests on eleven compounds of Cr to Ni, VASP's U, which acts on other orbitals than our DFT code's, gave the d states 1 to 9 points more of the valence edge, in one made the lowest empty state another band's, and moved the d states' centre up by up to 0.4 eV and the anion's p down by up to 0.6 in the five where those were compared, while another choice of orbitals often changes a share by 10 to 60% of itself."}, "notes": ["Our DFT code projects the states on free atoms' orbitals, made orthogonal by Löwdin's method, and our own script averages over energy, so counts and shares are approximate.", "A shell's centre is the mean energy of the middle 80% of its filled states, over all its element's atoms, and its marks are the means around their 10% and 90% points. Its count includes its share of the bonds, so a formally empty shell has one too.", "What a shell has below the lowest energy that is counted, as in the 2s bands of N, O and F, is left out, so its count can be short.", "Energies are from the valence-band top, and states are counted down to −12 eV. A shell may have gaps between its marks, so its centre is a mean and needn't be a level. Weight in a distant band can pull a mark far out, and the centre too.", "The U lowers the filled states of the shell that it acts on and raises the empty ones, so these figures depend on its size.", "The shares of the highest filled and the lowest empty state are means over any states that are degenerate with them. Those within 0.3 eV can differ, since a flatter band nearby can outweigh that state.", "The rest of the states lies in shells that aren't named, such as most elements' outer s, or in no orbital, as between the atoms. Most metals' empty p shells aren't projected on, so their neighbours' counts and shares take in part of that weight.", "The empty d shell of Ca is projected on for the shares, and not for the counts.", "The d shell of Ca is wide enough to take in part of the neighbours' states, so its weight in the filled states can be too high.", "The remaining notes are on the crystal's structure and ground state.", "r²SCAN+U can choose the wrong magnetic order, or give one to a crystal that really has none.", "A U can give moments to a compound with one d electron that really has none, as it does the metal SrVO₃, and VO₂, whose ions really pair."], "caution": "The crystal's structure or ground state is in some doubt; see the notes after the results.", "structure": {"cell": {"a": 9.452, "b": 5.589, "c": 5.56, "beta": 125.61}, "sites": [["Ca", "4i", 0.2485, 0, 0.7282], ["Zr", "2a", 0, 0, 0], ["V", "2d", 0, 0.5, 0.5], ["O", "4i", 0.2656, 0, 0.1681], ["O", "8j", 0.0545, 0.2556, 0.3117]], "relaxed_in": "r²SCAN+U (U = 1 eV on V)", "starting_structure": "a calculated one from the Alexandria database"}, "values": {"filled_shells": {"Zr 4d": {"electrons_per_atom": 1.9, "centre_eV": -4.35, "lower_mark_eV": -5.5, "upper_mark_eV": -2.5}, "V 3d": {"electrons_per_atom": 2.9, "centre_eV": -3.6, "lower_mark_eV": -5.4, "upper_mark_eV": 0.0}, "O 2p": {"electrons_per_atom": 5.1, "centre_eV": -3.34, "lower_mark_eV": -5.2, "upper_mark_eV": -1.8}}, "shares_within_0.3_eV_of_the_valence_band_top_percent": {"V 3d": 66, "O 2p": 27, "Zr 4d": 3, "Ca 3d": 2, "the rest": 2}, "shares_within_0.3_eV_of_the_conduction_band_bottom_percent": {"V 3d": 77, "O 2p": 10, "Zr 4d": 10, "Ca 3d": 2, "the rest": 1}, "shares_of_the_highest_filled_state_percent": {"V 3d": 65, "O 2p": 29, "Ca 3d": 2, "Zr 4d": 1, "the rest": 2}, "shares_of_the_lowest_empty_state_percent": {"V 3d": 79, "Zr 4d": 13, "O 2p": 6, "Ca 3d": 1, "the rest": 1}}, "ground_state": {"method": "r²SCAN+U", "program": "our DFT code", "energy_above_hull_meV_per_atom": 40, "magnetic_order": "antiferromagnetic"}, "notes_on_the_results": {"notes": ["The remaining notes are on the crystal's structure and ground state.", "The electrons with a U may settle in several states, and this is the lowest that a search found in this cell."]}, "run_times": {"this_property": ["Our DFT code, r²SCAN+U single point with density of states, 2 runs (20 atoms, 100 k-points, 700-point k-mesh for the density of states, spin-polarised): 2.1 to 2.2 min each on 16 vCPUs (AMD EPYC).", "Of these, the runs added for the analysis of the shells (methods run: r²SCAN+U) used 36 vCPU-minutes.", "Of these, the runs added for the analysis of the band edges (methods run: r²SCAN+U) used 34 vCPU-minutes.", "A calculation may also rest on runs that weren't added for it."]}}